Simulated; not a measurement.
{"formula": "BaTiTeO6", "space_group": "P312", "property": "Bader charges", "method": {"name": "r²SCAN, with Bader's analysis of the density", "program": "our DFT code", "known_error": "In our tests on over 100 crystals, our DFT code's and VASP's mean charges of an element differed by 0.01 e in the median, and by about 0.3 e at most, in perchlorates, where our DFT code's match a calculation with all the electrons."}, "notes": ["A Bader charge is not an oxidation state: in a salt it's usually smaller, and in an alloy it also counts how the atoms share the space.", "Our own script averages the atoms' charges, and gives any maximum of the density on a bond between two like atoms of a non-metal or metalloid to those atoms.", "The values leave out spin–orbit coupling.", "The remaining notes are on the crystal's structure and ground state.", "The gap in r²SCAN is typically 20 to 30% too narrow, by our tests."], "structure": {"cell": {"a": 5.233, "c": 5.748}, "sites": [["Ba", "1a", 0, 0, 0], ["Ti", "1d", "1/3", "2/3", 0.5], ["Te", "1f", "2/3", "1/3", 0.5], ["O", "6l", 0.3937, 0.0057, 0.6904]], "relaxed_in": "r²SCAN", "starting_structure": "a calculated one, made by putting other elements into a structure from the Materials Project or the Crystallography Open Database and relaxing it with the learned potential PET-OMat"}, "values": {"mean_charges_e": {"Ba": 1.72, "Ti": 2.35, "Te": 3.42, "O": -1.25}, "mean_basin_volumes_Å3": {"Ba": 25.8, "Ti": 6.9, "Te": 8.6, "O": 15.8}}, "ground_state": {"method": "r²SCAN", "program": "our DFT code", "energy_above_hull_meV_per_atom": 0, "magnetic_order": "none"}, "run_times": {"this_property": ["Our DFT code, r²SCAN single point with Bader charges (9 atoms, 7×7×7 k-mesh): 16 s on 4 vCPUs (Intel Xeon)."]}}